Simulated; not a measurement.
{"formula": "CaCuCrS3", "space_group": "P2_1/m", "property": "Bader charges", "method": {"name": "r²SCAN, with Bader's analysis of the density", "program": "our DFT code", "known_error": "In our tests on over 100 crystals, our DFT code's and VASP's mean charges of an element differed by 0.01 e in the median, and by about 0.3 e at most, in perchlorates, where our DFT code's match a calculation with all the electrons."}, "notes": ["Sites are numbered by element in the order of the structure's list, and are given only where an element's atoms differ by 0.05 e or more.", "A Bader charge is not an oxidation state: in a salt it's usually smaller, and in an alloy it also counts how the atoms share the space.", "Our own script averages the atoms' charges, and gives any maximum of the density on a bond between two like atoms of a non-metal or metalloid to those atoms.", "The remaining notes are on the crystal's structure and ground state.", "r²SCAN can choose the wrong magnetic order, or give one to a crystal that really has none."], "caution": "The crystal's structure or ground state is in some doubt; see the notes after the results.", "structure": {"cell": {"a": 7.368, "b": 3.668, "c": 8.228, "beta": 104.81}, "sites": [["Ca", "2e", 0.2023, 0.25, 0.2525], ["Cu", "2e", 0.0857, 0.25, 0.5904], ["Cr", "2e", 0.669, 0.25, 0.1559], ["S", "2e", 0.1151, 0.25, 0.8716], ["S", "2e", 0.554, 0.25, 0.8546], ["S", "2e", 0.7478, 0.25, 0.4676]], "relaxed_in": "r²SCAN", "starting_structure": "a calculated one from the Open Quantum Materials Database"}, "values": {"mean_charges_e": {"Ca": 1.52, "Cu": 0.4, "Cr": 1.41, "S": -1.11}, "charges_of_unlike_sites_e": {"S1": -1.15, "S2": -1.1, "S3": -1.08}, "mean_basin_volumes_Å3": {"Ca": 13.3, "Cu": 11.6, "Cr": 9.8, "S": 24.3}}, "ground_state": {"method": "r²SCAN", "program": "our DFT code", "energy_above_hull_meV_per_atom": 61, "magnetic_order": "antiferromagnetic"}, "notes_on_the_results": {"notes": ["The remaining notes are on the crystal's structure and ground state.", "Without a U, the gap in r²SCAN of a compound with moments on an open d shell can be several times too narrow."]}, "run_times": {"this_property": ["Our DFT code, r²SCAN single point with Bader charges (24 atoms, 96 k-points, spin-polarised): 50 s on 16 vCPUs (AMD EPYC)."]}}